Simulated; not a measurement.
{"formula": "ZrTiSb", "space_group": "Pnma", "property": "Bader charges", "method": {"name": "r²SCAN, with Bader's analysis of the density", "program": "our DFT code", "known_error": "In our tests on over 100 crystals, our DFT code's and VASP's mean charges of an element differed by 0.01 e in the median, and by about 0.3 e at most, in perchlorates, where our DFT code's match a calculation with all the electrons."}, "notes": ["A Bader charge is not an oxidation state: in a salt it's usually smaller, and in an alloy it also counts how the atoms share the space.", "Our own script averages the atoms' charges, and gives any maximum of the density on a bond between two like atoms of a non-metal or metalloid to those atoms.", "Electrons between the atoms, as in an electride, count as an atom's unless the density has a maximum there.", "The values leave out spin–orbit coupling.", "The remaining notes are on the crystal's structure and ground state.", "r²SCAN can give a metal moments that are too large, or that the real one lacks, and can choose the wrong order."], "caution": "The crystal's structure or ground state is in some doubt; see the notes after the results.", "values": {"mean_charges_e": {"Zr": 1.15, "Ti": 0.78, "Sb": -1.93}, "mean_basin_volumes_Å3": {"Zr": 17.6, "Ti": 14.2, "Sb": 30.3}}, "structure": {"cell": {"a": 7.243, "b": 3.861, "c": 8.867}, "sites": [["Zr", "4c", 0.0559, 0.25, 0.1638], ["Ti", "4c", 0.1269, 0.25, 0.558], ["Sb", "4c", 0.2479, 0.25, 0.8588]], "relaxed_in": "r²SCAN", "starting_structure": "a calculated one from the Alexandria database"}, "ground_state": {"method": "r²SCAN", "program": "our DFT code", "energy_above_hull_meV_per_atom": 0, "magnetic_order": "antiferromagnetic"}, "notes_on_the_results": {"notes": ["The remaining notes are on the crystal's structure and ground state.", "In its magnetic order, a distortion shifts atoms by up to 0.03 Å, which is averaged out in the structure that is given."]}, "run_times": {"this_property": ["Our DFT code, r²SCAN single point with Bader charges (24 atoms, 200 k-points, spin-polarised): 2.9 min on 16 vCPUs (Intel Xeon)."]}}